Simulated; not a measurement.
{"formula": "MgSn4As5", "space_group": "P3m1", "property": "Bader charges", "method": {"name": "r²SCAN+rVV10, with Bader's analysis of the density", "program": "our DFT code", "known_error": "In our tests on over 100 crystals, our DFT code's and VASP's mean charges of an element differed by 0.01 e in the median, and by about 0.3 e at most, in perchlorates, where our DFT code's match a calculation with all the electrons."}, "notes": ["Sites are numbered by element in the order of the structure's list, and are given only where an element's atoms differ by 0.05 e or more.", "A Bader charge is not an oxidation state: in a salt it's usually smaller, and in an alloy it also counts how the atoms share the space.", "Our own script averages the atoms' charges, and gives any maximum of the density on a bond between two like atoms of a non-metal or metalloid to those atoms.", "Electrons between the atoms, as in an electride, count as an atom's unless the density has a maximum there.", "The values leave out spin–orbit coupling."], "structure": {"cell": {"a": 4.141, "c": 41.287}, "sites": [["Mg", "1a", 0, 0, 0], ["Mg", "1a", 0, 0, 0.1714], ["Sn", "1a", 0, 0, 0.3619], ["Sn", "1a", 0, 0, 0.5778], ["Sn", "1a", 0, 0, 0.7961], ["Sn", "1b", "1/3", "2/3", 0.0949], ["Sn", "1b", "1/3", "2/3", 0.2663], ["Sn", "1b", "1/3", "2/3", 0.4828], ["Sn", "1b", "1/3", "2/3", 0.701], ["Sn", "1b", "1/3", "2/3", 0.9206], ["As", "1a", 0, 0, 0.0664], ["As", "1a", 0, 0, 0.2382], ["As", "1a", 0, 0, 0.4542], ["As", "1a", 0, 0, 0.6725], ["As", "1a", 0, 0, 0.8917], ["As", "1b", "1/3", "2/3", 0.156], ["As", "1b", "1/3", "2/3", 0.3301], ["As", "1b", "1/3", "2/3", 0.5463], ["As", "1b", "1/3", "2/3", 0.7645], ["As", "1b", "1/3", "2/3", 0.9826]], "relaxed_in": "r²SCAN+rVV10", "starting_structure": "a calculated one from the Alexandria database"}, "values": {"mean_charges_e": {"Mg": 1.59, "Sn": 0.71, "As": -0.88}, "charges_of_unlike_sites_e": {"Sn1": 0.61, "Sn2": 0.61, "Sn3": 0.62, "Sn4": 0.82, "Sn5": 0.76, "Sn6": 0.74, "Sn7": 0.74, "Sn8": 0.77, "As1": -0.83, "As2": -0.81, "As3": -0.58, "As4": -0.58, "As5": -0.58, "As6": -1.59, "As7": -0.76, "As8": -0.77, "As9": -0.77, "As10": -1.56}, "mean_basin_volumes_Å3": {"Mg": 6.8, "Sn": 29.8, "As": 35.7}}, "ground_state": {"method": "r²SCAN+rVV10", "program": "our DFT code", "energy_above_hull_meV_per_atom": 105, "magnetic_order": "none"}, "run_times": {"this_property": ["Our DFT code, r²SCAN+rVV10 single point with Bader charges (20 atoms, 144 k-points): 70 s on 16 vCPUs (Intel Xeon)."]}}